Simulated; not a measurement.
{"step": "SiHN(C(CH3)(NCH(CH3)2))(CH(CH3)2)* → iPr-amd* + SiH*", "abbreviations": {"iPr-amd": "N,N'-diisopropylacetamidinate, C8H17N2"}, "face": "NiSi₂(111)", "about": "Part of a network of reactions for the thermal atomic layer deposition of NiSi2 on itself. The slab was cut from the crystal at rev-vdW-DF2's lattice (a = 5.437 Å), and is 10.9 Å thick, with its lowest 50% of atoms held and Si outermost. In rev-vdW-DF2 it had the lowest surface energy of 18 endings of 9 low-index faces that aren't polar, each in its smallest cell, at chemical potentials midway between those of the film's equilibria with its two neighbouring solids. In rev-vdW-DF2's tests of this slab with Cl, CO and an adatom, a finer k-mesh than the energies' moved an energy of adsorption by up to 0.02 eV (2.5%), a wider cell (where the site was the same) by 0.009 eV (1.1%), and more held layers by 0.01 eV (1.2%), where the percentages are of those energies' mean size.", "method": "Plane-wave PAW DFT in our DFT code. rev-vdW-DF2 made the structures and vibrations, from starts that learned potentials proposed, and r²SCAN+rVV10, optB88-vdW and RPBE are single points on those structures. optB88-vdW is close kin to rev-vdW-DF2, so their agreement shows little, and RPBE has no dispersion, so it binds large fragments too weakly. A star marks what is adsorbed. Each fragment is alone in its cell on a clean face, where a film that grows is crowded and rough. Energies are electronic, with no zero-point energy unless they say so. The slab is Ni48Si96, with its lowest 72 atoms held, in a cell of 1.54 nm² by 30 Å, with a dipole correction. Its k-mesh is 2×2 shifted for structures and 2×2 shifted for energies, which are extrapolated from a Gaussian smearing of 0.2 eV. Each energy had a search for lower electronic states. rev-vdW-DF2's also tested for a magnet, and the other methods have spin only where it found one. Wavenumbers are with the slab held still, so by the reduced mass the stretch of a bond to one of its atoms is too low, by up to about half where that atom is much the lighter. Reactants and products are each at their lowest found, and apart, from runs that aren't among those timed here. Atoms count as bonded within 1.22 times the sum of their covalent radii plus 0.1 Å, and hollows of different stacking aren't told apart.", "search": "The learned potential PET-MAD began 18 scans and 40 guesses with the bonds half made, and refined the lowest, which it also tried at 24 other places. Another learned potential climbed from 32 copies of the lowest tops. DFT tried 2 of the lowest paths, and a lower one may exist. Moves between sites and conformers are taken to be faster than the step. One calculator jumped between all these structures, which is the likely cause of any warning on its trajectory's energy.", "known_errors": ["Against 15 barriers of small molecules on Ru, Rh, Ir and NiAl, derived from measurements (three are those of functionals that match molecular beams, one of them RPBE), the mean absolute error was 0.41 eV (46% of the mean size) in rev-vdW-DF2, 0.50 (55%) in r²SCAN+rVV10, 0.35 (39%) in optB88-vdW and 0.16 (18%) in RPBE. On average rev-vdW-DF2 put the 7 from the gas 0.56 eV (77%) too low, the 5 splittings on the surface 0.29 eV (31%) too low and the 3 recombinations 0.28 eV (22%) too high. In rev-vdW-DF2, 29 differences between them of over 0.2 eV (0.87 on average) were 58% off, and 86% had the right sign. So rev-vdW-DF2 missed our pass mark (0.2 eV and 25%, with differences under 50% off and 85% right in sign). RPBE met it. Trends between faces are barely tested. No measured case had a halogen, a precursor or a large ligand, or was on Mo or a silicide.", "A random 162 steps were searched again on PET-MAD alone, about three times as hard and from another seed. In rev-vdW-DF2 its top was over 0.1 eV lower (about 14% of a typical barrier) in 24, and that much higher in 11. Only 10 of the lower ones were converged saddles that lead to the products, and those were at most 0.5 eV lower.", "As a test of the program alone, VASP made r²SCAN+rVV10 single points on the same structures for 1099 steps of smaller fragments without spin. Its barriers differed from our DFT code's by a mean 0.004 eV (0.6% of their mean size), and by at most 0.03."], "outcome": "The top is a saddle that was converged on DFT's forces, with a negative curvature along its mode. DFT relaxations from its two sides gave the structures before and after it. Those could stop at 0.05 eV/Å, so either may be a shelf and no true minimum. The saddle's mode hardly changes the reacting N–Si distance, so it's mainly another motion, such as a turn, a slide or an approach to the slab.", "top_above_the_reactants_eV": {"rev-vdW-DF2": 0.73, "r²SCAN+rVV10": 0.85, "optB88-vdW": 0.67, "RPBE": 0.71, "range": "0.18 eV, 24% of their mean size (0.18 eV without RPBE)"}, "reaction_energy_eV": {"rev-vdW-DF2": -0.08, "r²SCAN+rVV10": -0.06, "optB88-vdW": -0.1, "RPBE": -0.11, "range": "0.05 eV, of values near zero (0.04 eV without RPBE)", "signs": "agree"}, "rates": {"about": "By transition-state theory, at kT/h over the highest in free energy of the top and the two sides, with no tunnelling, diffusion or count of equivalent paths. Where two fragments meet, a constant is per site, and is to be multiplied by both coverages. The adsorbate's atoms vibrate harmonically on a rigid slab, with imaginary modes and those under 50 cm⁻¹ raised to that, which understates the entropy of what is loosely bound.", "°C": [200, 300, 400], "forward": {"rev-vdW-DF2_zero_point_change_to_the_top_eV": -0.07, "rev-vdW-DF2_prefactor_over_the_top_at_300_°C_per_s": "2.9e+12", "log10_rate_constant_per_s": {"rev-vdW-DF2": [5.3, 6.6, 7.5], "r²SCAN+rVV10": [4.1, 5.6, 6.6], "optB88-vdW": [6.0, 7.2, 8.0], "RPBE": [5.6, 6.8, 7.7], "range": [1.9, 1.6, 1.4], "range_without_RPBE": [1.9, 1.6, 1.4]}}, "backward": {"rev-vdW-DF2_zero_point_change_to_the_top_eV": -0.02, "rev-vdW-DF2_prefactor_over_the_top_at_300_°C_per_s": "1.4e+12", "log10_rate_constant_per_s": {"rev-vdW-DF2": [3.7, 5.2, 6.2], "r²SCAN+rVV10": [2.7, 4.4, 5.5], "optB88-vdW": [4.2, 5.6, 6.5], "RPBE": [3.6, 5.1, 6.1], "range": [1.5, 1.2, 1.0], "range_without_RPBE": [1.5, 1.2, 1.0]}}}, "in_rev-vdW-DF2": {"apart": {"SiHN(C(CH3)(NCH(CH3)2))(CH(CH3)2)*": "N to 1 Si; Si to 1 Ni and 2 Si", "iPr-amd*": "N to 1 Si (×2)", "SiH*": "Si to 1 Ni and 2 Si"}, "along_the_path": {"before": {"eV_against_the_top_on_the_structures_mesh": -0.78, "parting_N17–Si18_Å": 1.93, "bonded": "N to 1 Si; Si to 2 Si"}, "top": {"eV_against_the_top_on_the_structures_mesh": 0.0, "parting_N17–Si18_Å": 3.32, "bonded": "N to 1 Si; Si to 1 Ni and 3 Si"}, "after": {"eV_against_the_top_on_the_structures_mesh": -0.24, "parting_N17–Si18_Å": 3.27, "bonded": "N to 1 Si (×2); Si to 1 Ni and 3 Si"}}, "at_the_top": {"bonds_to_the_slab_Å": {"N6–Si(s)": [1.78], "Si18–Ni(s)": [2.32], "Si18–Si(s)": [2.36, 2.36, 2.91]}, "own_bonds_Å": {"C1–C5": 1.52, "C5–N6": 1.4, "N6–C7": 1.5, "C7–C9": 1.53, "C7–C13": 1.53, "C5–N17": 1.3, "Si18–H19": 1.5, "N17–C20": 1.48, "C20–C22": 1.53, "C20–C26": 1.53}, "bader_charge_e": -0.7, "bader_charges_e": {"C1": 0.01, "C5": 1.0, "N6": -1.4, "C7": 0.31, "C9": 0.02, "C13": 0.02, "N17": -1.12, "Si18": 0.67, "C20": 0.35, "C22": 0.02, "C26": 0.01}, "work_function_eV": {"clean": 4.74, "with_it": 3.9}, "d_band_centre_of_the_bonded_atoms_when_clean_eV": -2.66, "largest_move_of_a_slab_atom_Å": 0.49, "wavenumbers_cm-1": "34 48 55 60 106 117 137 144 156 160 183 190 220 234 244 267 277 286 291 307 343 360 374 402 432 471 489 515 523 566 676 791 811 871 899 900 910 925 929 971 1006 1015 1094 1110 1111 1124 1144 1157 1220 1279 1298 1331 1343 1345 1351 1364 1365 1393 1412 1422 1428 1431 1433 1440 1444 1448 1455 1467 1520 2078 2882 2917 2929 2934 2936 2944 2963 2994 2999 3001 3005 3006 3011 3018 3027 3045 3075", "structure_Å": "C1 0.00 0.00 3.88; H2 0.18 -0.61 4.78; H3 0.10 1.05 4.16; H4 -1.03 -0.16 3.56; C5 0.94 -0.36 2.74; N6 0.51 -1.41 1.92; C7 0.00 -2.66 2.58; H8 -0.12 -3.36 1.73; C9 -1.38 -2.62 3.25; H10 -1.78 -3.64 3.29; H11 -1.35 -2.24 4.29; H12 -2.09 -2.01 2.68; C13 1.07 -3.27 3.48; H14 2.01 -3.41 2.93; H15 0.74 -4.25 3.86; H16 1.27 -2.63 4.36; N17 2.04 0.30 2.52; Si18 4.43 -1.67 1.35; H19 5.42 -1.70 2.48; C20 2.48 1.31 3.51; H21 2.07 1.04 4.50; C22 4.00 1.26 3.64; H23 4.50 1.57 2.70; H24 4.35 0.25 3.90; H25 4.32 1.96 4.43; C26 2.01 2.72 3.15; H27 2.33 3.43 3.92; H28 0.92 2.78 3.05; H29 2.45 3.03 2.19; Si(s) 0.48 -1.53 0.14; Ni(s) 4.91 -1.68 -0.92; Si(s) 3.47 0.28 0.43; Si(s) 3.69 -3.52 0.08; Si(s) 7.01 -1.63 0.01"}}, "notes": ["Whatever has over nine atoms other than H is in a wider cell than the rest. Each energy is taken against its own cell's clean slab."], "doubts": ["Some of these results are doubtful; see the notes after them."], "notes_on_the_results": {"doubts": ["On a rigid slab the saddle has no imaginary mode, so its lowest one is left out of the rates."]}, "run_times": ["a search for a fragment's poses with the learned potential PET-MAD (173 atoms): 2,605 s on 16 vCPUs (Intel Xeon).", "a search for a step's saddles with the learned potential PET-MAD (173 atoms): 2,964 s on 16 vCPUs (AMD EPYC).", "rev-vdW-DF2 search for a saddle and its ends in our DFT code, with the learned potential PET-MAD choosing the steps (173 atoms): 1,292 s on 16 vCPUs (AMD EPYC).", "rev-vdW-DF2 relaxation of a slab in our DFT code (144 atoms): 56 s on 16 vCPUs (AMD EPYC).", "rev-vdW-DF2 single point on a slab in our DFT code, with a search for lower electronic states, 3 runs (144 to 173 atoms): 43 to 673 s each on 16 vCPUs (AMD EPYC, Intel Xeon).", "r²SCAN+rVV10 single point on a slab in our DFT code, with a search for lower electronic states, 2 runs (144 to 173 atoms): 229 to 300 s each on 16 vCPUs (AMD EPYC).", "optB88-vdW single point on a slab in our DFT code, with a search for lower electronic states, 2 runs (144 to 173 atoms): 49 to 75 s each on 16 vCPUs (AMD EPYC).", "RPBE single point on a slab in our DFT code, with a search for lower electronic states, 2 runs (144 to 173 atoms): 35 to 69 s each on 16 vCPUs (AMD EPYC, Intel Xeon).", "searches for saddles and their ends with a learned potential, and not DFT (173 atoms): 29 s on one shared H100.", "rev-vdW-DF2 force constants of an adsorbate by finite differences in our DFT code, 5 runs (173 atoms): 1,020 to 2,487 s each on 16 vCPUs (AMD EPYC, Intel Xeon)."]}